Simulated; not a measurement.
{"series": "Hyperfine couplings: oxygen vacancies in amorphous In–Ga–Zn oxide (In:Ga:Zn = 3:1:1)", "what_changes": "the site", "about": "These values are gathered from the members' own records, and the series may have further members that aren't given here. A pair of members is compared in the methods that have both. The methods disagree on it if two put it in opposite orders, each by more than any stated margin, and it's otherwise too close to tell if one is within that margin. Signs are counted likewise. A percentage is null where the mean size is within the margin. Agreement between methods doesn't show that they're right.", "quantities": [{"quantity": "the standard deviation of the whole ESR pattern at charge +1, in mT", "methods_and_checks": ["Plane-wave PAW DFT in VASP 6.6.1, with the potentials In_d, Ga_d_GW, Zn, O and H, at 450 eV, in a periodic amorphous cell of about 72 metal atoms, made self-consistent at the one k-point (¼, ¼, ¼). Each run begins with a rough one in PBEsol, which in a charged cell gives a BRMIX warning, as it starts from neutral atoms. Every run is a single point at a structure that r²SCAN relaxed in our DFT code, in a cell that a learned potential had quenched. A defect's structure is a minimum from a search about one site. It needn't be the lowest there, nor its charge the stable one. The cell has one defect for about 100 O, and a uniform background cancels any charge. Its O are matched to the perfect film's by the least movement, which also names any vacant site, and a distance from the defect is from the nearest of that site and its H. r²SCAN and LAK are meta-GGAs, and HSE06 is a screened hybrid. A hyperfine coupling, as ESR or ENDOR sees it, is between the cell's one unpaired electron and a nucleus, with the atoms at rest, scalar relativity and no spin–orbit coupling. It has an isotropic (Fermi contact) part and a dipolar one, and its principal values include both. The core's polarisation is included for O, and left out for the metals. The nuclear g-factors are 5.586 for ¹H, −0.758 for ¹⁷O, 1.231 for ¹¹⁵In, 1.344 for ⁶⁹Ga and 0.350 for ⁶⁷Zn, from PySCF's table. An atom's spin is that within its own sphere, so the atoms' spins add up to less than one, and H's small sphere holds only about 37% of a neutral H atom's. The spread is the share of the atoms over which the spin lies, by the participation ratio of their spins' sizes. The pattern's standard deviation is that in field of all the ESR lines together, resolved splittings included, from the couplings of all the cell's In, Ga and H, taken as those isotopes, over all directions, at a g of 2 and in a much greater field. It isn't one line's width, and where one nucleus gives most of it, ESR may see separate lines. In, Ga and Zn count as bonded to O within 2.65, 2.35 and 2.5 Å, and to H within 2.45, 2.2 and 2.25, and H to O within 1.3. Such a form is almost never the stable one, and many sites have none. Of about 2,100, 99% lay over the mean of the two neighbouring charges in HSE06, and a neutral H atom by 1.7 to 3.2 eV. In eight small radicals in r²SCAN, each element's largest principal values were on average within 3% of those of PySCF with all electrons. In another, whose spin lies in a p orbital of O, r²SCAN's isotropic part there was 50% too large, and HSE06's 4%. At a Zn with spin in its d shell, the core's term that is left out can exceed the isotropic coupling. In six defects' cells in r²SCAN, four k-points moved the largest isotropic coupling by at most 3%, though in three the gap closed, so a larger cell, which wasn't tried, might not hold the electron so. LAK's and HSE06's values are at r²SCAN's structure, and would differ at their own. No second code has repeated a film. Against the largest principal values at ten nuclei, of interstitial Zn in ZnSe, H in CaF₂, muonium in MgO and the radicals ZnH, GaO and InO, HSE06's median miss was 5%, with eight within 30%, which passes our bars of 15% and three quarters. r²SCAN's was 5%, and LAK's 6%. But the only Ga and In among them, in GaO and InO, were 46 and 68% too small in HSE06, 30 and 44% in r²SCAN, and 10 and 12% in LAK. We found no measured coupling of a vacancy, or in a film."], "members": [{"member": "cell 1, site 112", "note": "Its form is shallow in r²SCAN, and may ionise in a larger cell.", "r²SCAN": 108.2, "LAK": 110.1, "HSE06": 113.2}, {"member": "cell 1, site 124", "r²SCAN": 263.5, "LAK": 262.0, "HSE06": 286.3}, {"member": "cell 2, site 106", "note": "Its form is shallow in r²SCAN, and may ionise in a larger cell.", "r²SCAN": 175.0, "LAK": 173.6, "HSE06": 195.2}, {"member": "cell 2, site 160", "r²SCAN": 153.8, "LAK": 144.2, "HSE06": 163.0}, {"member": "cell 3, site 136", "r²SCAN": 199.0, "LAK": 195.8, "HSE06": 211.2}, {"member": "cell 3, site 154", "note": "Its form relaxes to another structure in HSE06."}, {"member": "cell 3, site 71", "note": "Its form is shallow in r²SCAN, and may ionise in a larger cell.", "r²SCAN": 82.6, "LAK": 79.1, "HSE06": 83.7}, {"member": "cell 4, site 114", "r²SCAN": 656.6, "LAK": 698.8, "HSE06": 682.1}, {"member": "cell 4, site 144", "note": "Its form is shallow in r²SCAN, and may ionise in a larger cell.", "r²SCAN": 389.7, "LAK": 418.9, "HSE06": 444.5}, {"member": "cell 4, site 93", "r²SCAN": 239.4, "LAK": 235.6, "HSE06": 262.9}, {"member": "cell 5, site 107", "note": "Its form is shallow in r²SCAN, and may ionise in a larger cell.", "r²SCAN": 184.4, "LAK": 184.1, "HSE06": 207.3}, {"member": "cell 6, site 158", "note": "Its form is shallow in r²SCAN, and may ionise in a larger cell.", "r²SCAN": 165.8, "LAK": 157.9, "HSE06": 185.0}, {"member": "cell 6, site 84", "note": "Its form is shallow in r²SCAN, and may ionise in a larger cell. Its form lies over another that a wider search found at its site. Its form relaxes to another structure in HSE06.", "r²SCAN": 261.3, "LAK": 262.7, "HSE06": 281.5}, {"member": "cell 6, site 84, from a later search", "note": "Its form is shallow in r²SCAN, and may ionise in a larger cell.", "r²SCAN": 249.7, "LAK": 250.3, "HSE06": 268.8}, {"member": "cell 7, site 113", "r²SCAN": 209.7, "LAK": 207.5, "HSE06": 229.6}, {"member": "cell 7, site 115", "note": "Its form is shallow in r²SCAN, and may ionise in a larger cell. Its form relaxes to another structure in HSE06.", "r²SCAN": 92.3, "LAK": 96.9, "HSE06": 95.1}, {"member": "cell 8, site 108", "note": "Its form is shallow in r²SCAN, and may ionise in a larger cell.", "r²SCAN": 250.8, "LAK": 253.1, "HSE06": 280.1}, {"member": "cell 8, site 123", "note": "Its form lies over another that a wider search found at its site. Its form relaxes to another structure in HSE06.", "r²SCAN": 225.9, "LAK": 227.9, "HSE06": 239.5}, {"member": "cell 8, site 123, from a later search", "note": "Its form is shallow in r²SCAN, and may ionise in a larger cell.", "r²SCAN": 397.0, "LAK": 409.0, "HSE06": 422.4}]}, {"quantity": "⁶⁹Ga's isotropic coupling at the metal with the most spin at charge +1, in MHz", "methods_and_checks": ["Plane-wave PAW DFT in VASP 6.6.1, with the potentials In_d, Ga_d_GW, Zn, O and H, at 450 eV, in a periodic amorphous cell of about 72 metal atoms, made self-consistent at the one k-point (¼, ¼, ¼). Each run begins with a rough one in PBEsol, which in a charged cell gives a BRMIX warning, as it starts from neutral atoms. Every run is a single point at a structure that r²SCAN relaxed in our DFT code, in a cell that a learned potential had quenched. A defect's structure is a minimum from a search about one site. It needn't be the lowest there, nor its charge the stable one. The cell has one defect for about 100 O, and a uniform background cancels any charge. Its O are matched to the perfect film's by the least movement, which also names any vacant site, and a distance from the defect is from the nearest of that site and its H. r²SCAN and LAK are meta-GGAs, and HSE06 is a screened hybrid. A hyperfine coupling, as ESR or ENDOR sees it, is between the cell's one unpaired electron and a nucleus, with the atoms at rest, scalar relativity and no spin–orbit coupling. It has an isotropic (Fermi contact) part and a dipolar one, and its principal values include both. The core's polarisation is included for O, and left out for the metals. The nuclear g-factors are 5.586 for ¹H, −0.758 for ¹⁷O, 1.231 for ¹¹⁵In, 1.344 for ⁶⁹Ga and 0.350 for ⁶⁷Zn, from PySCF's table. An atom's spin is that within its own sphere, so the atoms' spins add up to less than one, and H's small sphere holds only about 37% of a neutral H atom's. The spread is the share of the atoms over which the spin lies, by the participation ratio of their spins' sizes. The pattern's standard deviation is that in field of all the ESR lines together, resolved splittings included, from the couplings of all the cell's In, Ga and H, taken as those isotopes, over all directions, at a g of 2 and in a much greater field. It isn't one line's width, and where one nucleus gives most of it, ESR may see separate lines. In, Ga and Zn count as bonded to O within 2.65, 2.35 and 2.5 Å, and to H within 2.45, 2.2 and 2.25, and H to O within 1.3. Such a form is almost never the stable one, and many sites have none. Of about 2,100, 99% lay over the mean of the two neighbouring charges in HSE06, and a neutral H atom by 1.7 to 3.2 eV. In eight small radicals in r²SCAN, each element's largest principal values were on average within 3% of those of PySCF with all electrons. In another, whose spin lies in a p orbital of O, r²SCAN's isotropic part there was 50% too large, and HSE06's 4%. At a Zn with spin in its d shell, the core's term that is left out can exceed the isotropic coupling. In six defects' cells in r²SCAN, four k-points moved the largest isotropic coupling by at most 3%, though in three the gap closed, so a larger cell, which wasn't tried, might not hold the electron so. LAK's and HSE06's values are at r²SCAN's structure, and would differ at their own. No second code has repeated a film. Against the largest principal values at ten nuclei, of interstitial Zn in ZnSe, H in CaF₂, muonium in MgO and the radicals ZnH, GaO and InO, HSE06's median miss was 5%, with eight within 30%, which passes our bars of 15% and three quarters. r²SCAN's was 5%, and LAK's 6%. But the only Ga and In among them, in GaO and InO, were 46 and 68% too small in HSE06, 30 and 44% in r²SCAN, and 10 and 12% in LAK. We found no measured coupling of a vacancy, or in a film."], "members": [{"member": "cell 1, site 112, Ga 52 (3 O)", "note": "Its form is shallow in r²SCAN, and may ionise in a larger cell.", "r²SCAN": 2261.0, "LAK": 2482.0, "HSE06": 2451.0}, {"member": "cell 3, site 71, Ga 48 (3 O)", "note": "Its form is shallow in r²SCAN, and may ionise in a larger cell.", "r²SCAN": 1489.0, "LAK": 1627.0, "HSE06": 1562.0}, {"member": "cell 7, site 115, Ga 47 (3 O)", "note": "Its form is shallow in r²SCAN, and may ionise in a larger cell. Its form relaxes to another structure in HSE06.", "r²SCAN": 2142.0, "LAK": 2351.0, "HSE06": 2222.0}], "agreement": {"margin": 10.0, "all methods": {"on_each_member's_sign": {"agree": 3, "disagree": 0}, "on_each_pair's_order": {"agree": 3, "disagree": 0}}, "LAK against r²SCAN": {"on_each_member's_sign": {"agree": 3, "disagree": 0}, "on_each_pair's_order": {"agree": 3, "disagree": 0}, "mean_difference": 189.0, "mean_absolute_difference_as_percent_of_the_mean_size": 9.6, "mean_absolute_difference_in_changes_between_members_as_percent_of_their_mean_size": 10.8}, "HSE06 against r²SCAN": {"on_each_member's_sign": {"agree": 3, "disagree": 0}, "on_each_pair's_order": {"agree": 3, "disagree": 0}, "mean_difference": 114.0, "mean_absolute_difference_as_percent_of_the_mean_size": 5.8, "mean_absolute_difference_in_changes_between_members_as_percent_of_their_mean_size": 15.2}}}, {"quantity": "¹¹⁵In's isotropic coupling at the metal with the most spin at charge +1, in MHz", "methods_and_checks": ["Plane-wave PAW DFT in VASP 6.6.1, with the potentials In_d, Ga_d_GW, Zn, O and H, at 450 eV, in a periodic amorphous cell of about 72 metal atoms, made self-consistent at the one k-point (¼, ¼, ¼). Each run begins with a rough one in PBEsol, which in a charged cell gives a BRMIX warning, as it starts from neutral atoms. Every run is a single point at a structure that r²SCAN relaxed in our DFT code, in a cell that a learned potential had quenched. A defect's structure is a minimum from a search about one site. It needn't be the lowest there, nor its charge the stable one. The cell has one defect for about 100 O, and a uniform background cancels any charge. Its O are matched to the perfect film's by the least movement, which also names any vacant site, and a distance from the defect is from the nearest of that site and its H. r²SCAN and LAK are meta-GGAs, and HSE06 is a screened hybrid. A hyperfine coupling, as ESR or ENDOR sees it, is between the cell's one unpaired electron and a nucleus, with the atoms at rest, scalar relativity and no spin–orbit coupling. It has an isotropic (Fermi contact) part and a dipolar one, and its principal values include both. The core's polarisation is included for O, and left out for the metals. The nuclear g-factors are 5.586 for ¹H, −0.758 for ¹⁷O, 1.231 for ¹¹⁵In, 1.344 for ⁶⁹Ga and 0.350 for ⁶⁷Zn, from PySCF's table. An atom's spin is that within its own sphere, so the atoms' spins add up to less than one, and H's small sphere holds only about 37% of a neutral H atom's. The spread is the share of the atoms over which the spin lies, by the participation ratio of their spins' sizes. The pattern's standard deviation is that in field of all the ESR lines together, resolved splittings included, from the couplings of all the cell's In, Ga and H, taken as those isotopes, over all directions, at a g of 2 and in a much greater field. It isn't one line's width, and where one nucleus gives most of it, ESR may see separate lines. In, Ga and Zn count as bonded to O within 2.65, 2.35 and 2.5 Å, and to H within 2.45, 2.2 and 2.25, and H to O within 1.3. Such a form is almost never the stable one, and many sites have none. Of about 2,100, 99% lay over the mean of the two neighbouring charges in HSE06, and a neutral H atom by 1.7 to 3.2 eV. In eight small radicals in r²SCAN, each element's largest principal values were on average within 3% of those of PySCF with all electrons. In another, whose spin lies in a p orbital of O, r²SCAN's isotropic part there was 50% too large, and HSE06's 4%. At a Zn with spin in its d shell, the core's term that is left out can exceed the isotropic coupling. In six defects' cells in r²SCAN, four k-points moved the largest isotropic coupling by at most 3%, though in three the gap closed, so a larger cell, which wasn't tried, might not hold the electron so. LAK's and HSE06's values are at r²SCAN's structure, and would differ at their own. No second code has repeated a film. Against the largest principal values at ten nuclei, of interstitial Zn in ZnSe, H in CaF₂, muonium in MgO and the radicals ZnH, GaO and InO, HSE06's median miss was 5%, with eight within 30%, which passes our bars of 15% and three quarters. r²SCAN's was 5%, and LAK's 6%. But the only Ga and In among them, in GaO and InO, were 46 and 68% too small in HSE06, 30 and 44% in r²SCAN, and 10 and 12% in LAK. We found no measured coupling of a vacancy, or in a film."], "members": [{"member": "cell 1, site 124, In 25 (4 O)", "r²SCAN": 2067.0, "LAK": 2044.0, "HSE06": 2250.0}, {"member": "cell 2, site 106, In 29 (5 O)", "note": "Its form is shallow in r²SCAN, and may ionise in a larger cell.", "r²SCAN": 1207.0, "LAK": 1245.0, "HSE06": 1376.0}, {"member": "cell 2, site 160, In 31 (4 O)", "r²SCAN": 1172.0, "LAK": 1148.0, "HSE06": 1261.0}, {"member": "cell 3, site 136, In 37 (4 O)", "r²SCAN": 1911.0, "LAK": 1880.0, "HSE06": 2033.0}, {"note": "Its form relaxes to another structure in HSE06."}, {"member": "cell 4, site 114, In 5 (3 O)", "r²SCAN": 6395.0, "LAK": 6808.0, "HSE06": 6645.0}, {"member": "cell 4, site 144, In 23 (4 O)", "note": "Its form is shallow in r²SCAN, and may ionise in a larger cell.", "r²SCAN": 3766.0, "LAK": 4065.0, "HSE06": 4310.0}, {"member": "cell 4, site 93, In 3 (4 O)", "r²SCAN": 2319.0, "LAK": 2282.0, "HSE06": 2550.0}, {"member": "cell 5, site 107, In 31 (5 O)", "note": "Its form is shallow in r²SCAN, and may ionise in a larger cell.", "r²SCAN": 1390.0, "LAK": 1432.0, "HSE06": 1590.0}, {"member": "cell 6, site 158, In 39 (5 O)", "note": "Its form is shallow in r²SCAN, and may ionise in a larger cell.", "r²SCAN": 1574.0, "LAK": 1511.0, "HSE06": 1766.0}, {"member": "cell 6, site 84, In 36 (4 O)", "note": "Its form is shallow in r²SCAN, and may ionise in a larger cell. Its form lies over another that a wider search found at its site. Its form relaxes to another structure in HSE06.", "r²SCAN": 2393.0, "LAK": 2439.0, "HSE06": 2593.0}, {"member": "cell 6, site 84, from a later search, In 36 (4 O)", "note": "Its form is shallow in r²SCAN, and may ionise in a larger cell.", "r²SCAN": 2256.0, "LAK": 2297.0, "HSE06": 2447.0}, {"member": "cell 7, site 113, In 36 (4 O)", "r²SCAN": 1990.0, "LAK": 1971.0, "HSE06": 2191.0}, {"member": "cell 8, site 108, In 22 (4 O)", "note": "Its form is shallow in r²SCAN, and may ionise in a larger cell.", "r²SCAN": 2434.0, "LAK": 2461.0, "HSE06": 2724.0}, {"member": "cell 8, site 123, In 25 (4 O)", "note": "Its form lies over another that a wider search found at its site. Its form relaxes to another structure in HSE06.", "r²SCAN": 2011.0, "LAK": 2052.0, "HSE06": 2124.0}, {"member": "cell 8, site 123, from a later search, In 32 (4 O)", "note": "Its form is shallow in r²SCAN, and may ionise in a larger cell.", "r²SCAN": 3862.0, "LAK": 3981.0, "HSE06": 4110.0}]}]}